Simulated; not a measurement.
{"material": "amorphous SiO₂/largely crystalline HfO₂ with an oxide layer of 75% Nb and 25% La", "family": "dipole layers between amorphous silica and largely crystalline hafnia", "design": {"dopant": "Nb", "codopant": "La", "share": 25}, "added_cations_1e14_per_cm2": {"La": 1.81, "Nb": 5.44}, "method": "Learned potentials made this structure. NEP89 quenched the two films, and PET-MAD relaxed them, and then, with every mass set to 25 u, melted the middle of the stack at 5000 K, held it at 3200 K for 4.5 ps, cooled it to 1400 K in 9 ps and then to 100 K, and relaxed it. r²SCAN at 500 eV (PAW, Γ point, dipole correction) then relaxed it for up to 12 steps, towards 0.12 eV/Å. Atoms tagged 0 stayed where the potentials put them, and those tagged 2 moved as one body. The undoped stacks' and crystalline oxides' values were calculated beforehand in the DFT code, with the same PAW files. A threshold shift is the vacuum step of a blank, which is the same stack with a layer of HfO₂, less this stack's.", "check_against_measurements": "This method missed its check: for six elements, differences between mean shifts were 0.32 V off, where 0.25 was allowed and predicting no change gives 0.44. That supports a large change's direction, and not its size. The other quantities are unchecked. No measured shift was compared for Nb.", "limits": "There is no silicon channel, gate metal or fixed charge, and the layer was put at the interface by hand. The potentials have no explicit long-range electrostatics. PET-MAD's energies favour large dipoles more than r²SCAN's do, so it probably exaggerates differences between layers. The slab's free faces can set its gap. The melt's height is fixed by an assumed volume for each oxide, which the added thickness mostly repeats.", "note": "This is one small glass. Its step scatters from glass to glass by 0.6 to 1.2 V, depending on the layer, so only the mean of many is a prediction. A state's shares are as the DFT code divides it among the atoms, and another division would give other shares.", "zero_of_the_shifts": "The blank only adds HfO₂ to HfO₂, which should shift nothing, yet its vacuum step lies 0.26 ± 0.05 V from that of the stack with no layer, for an unknown cause. So the zero of these shifts is unsure by about that much, and those from the blank were mostly more negative than the measured ones. This layer's mean shift is negative from the blank and positive from the stack with no layer, so the calculation doesn't show which way it moves a threshold.", "threshold_shift_of_all_cells_V": {"mean": -0.256, "standard_error": 0.071, "cells": 127, "mean_from_the_stack_with_no_layer": 0.009}, "r2SCAN": {"vacuum_step_hafnia_less_silica_eV": -1.464, "slab_gap_eV": 3.472, "highest_filled_state_shares": {"O": 0.96, "Si": 0.0, "Hf": 0.01, "La": 0.01, "Nb": 0.02}, "lowest_empty_state_shares": {"O": 0.34, "Si": 0.0, "Hf": 0.1, "La": 0.0, "Nb": 0.56}, "threshold_shift_V": -0.159, "largest_force_left_eV_per_angstrom": 0.44, "dopants": {"La": {"effective_coordination_number": 5.1, "oxygen_bond_angstrom": 2.417, "share_of_its_oxygens_on_Si": 0.0, "share_of_its_oxygens_on_Hf": 0.44}, "Nb": {"effective_coordination_number": 4.57, "oxygen_bond_angstrom": 1.903, "share_of_its_oxygens_on_Si": 0.12, "share_of_its_oxygens_on_Hf": 0.52}}, "Si_O_Si_bridges": 46, "oxygens_on_one_Si": 4, "O_O_bonds": 0}, "structure_from_the_learned_potentials": {"cell_angstrom": [10.5, 10.5, 30.0], "elements": "O Si O Si O O O Si Si Si Si O O O O O O O Si O O O O O O O O Si Si O O O Si Si Si Si O O O O O Si O Si Si O O Si O O O Si Si Si O O Si O O O O O O O O O O Si Si O O Si O O O O Hf O Hf O Hf O O O O O O O Hf O O O O Hf O Hf Hf Hf Hf Hf O O O O O O O O Hf Hf O O O O O O O O Hf Hf O O Hf O Hf O O Hf O Hf O Hf O O Hf O Hf O Hf Hf O Hf O O O La Nb O O O Nb O O O O O Nb Nb O Nb O O O O O La O O Nb O", "tags": "11100011011101111000110011011101001011001111000111100000000100000100000112211211111112122112122122112222121111211122211212222222211211212212112211111111111111111111111111", "positions_angstrom": [[7.59, 6.449, 12.802], [3.977, 1.341, 12.259], [6.733, 2.624, 10.05], [8.991, 2.382, 6.551], [5.299, 9.043, 7.45], [9.316, 6.219, 5.465], [3.512, 10.263, 12.489], [9.366, 1.587, 11.256], [4.609, 7.704, 8.033], [0.325, 4.306, 10.522], [6.699, 2.59, 11.679], [1.992, 10.065, 10.366], [9.418, 9.768, 7.812], [1.112, 8.898, 12.454], [7.201, 5.589, 10.206], [3.08, 7.746, 11.413], [3.928, 5.44, 9.906], [3.86, 3.095, 8.338], [1.38, 1.75, 6.91], [6.755, 5.609, 5.457], [0.521, 4.697, 12.1], [4.812, 7.816, 9.608], [10.026, 8.776, 5.464], [5.055, 3.831, 6.198], [6.423, 4.088, 12.224], [10.162, 0.367, 11.926], [8.08, 2.36, 7.905], [4.212, 6.827, 10.73], [7.925, 7.926, 13.393], [9.025, 8.534, 12.408], [10.437, 7.407, 7.663], [8.666, 0.84, 10.004], [5.292, 5.45, 6.131], [2.692, 6.386, 6.482], [2.652, 0.859, 9.632], [8.342, 5.941, 9.091], [5.267, 6.421, 11.854], [9.752, 5.34, 9.794], [0.071, 2.704, 6.823], [8.96, 0.892, 5.846], [1.751, 4.173, 9.739], [2.502, 9.24, 11.691], [8.42, 7.835, 14.937], [10.235, 9.262, 11.664], [9.948, 10.167, 6.314], [8.339, 5.241, 7.65], [8.464, 3.611, 5.632], [7.514, 1.534, 9.138], [8.169, 2.132, 12.226], [6.709, 9.252, 16.802], [5.594, 1.468, 12.052], [4.161, 2.634, 6.816], [5.199, 0.071, 7.965], [8.218, 5.172, 6.031], [0.951, 0.298, 6.312], [2.693, 2.35, 6.144], [10.4, 7.28, 6.032], [2.547, 5.174, 7.575], [3.906, 0.121, 8.943], [10.217, 8.74, 10.115], [8.208, 7.57, 8.932], [5.4, 6.366, 7.498], [3.919, 6.022, 5.448], [6.625, 0.3, 8.673], [1.715, 1.569, 8.473], [3.184, 1.802, 10.875], [4.995, 1.237, 6.839], [9.597, 8.398, 8.662], [3.162, 4.442, 8.903], [3.12, 7.67, 7.376], [1.366, 6.71, 5.63], [6.67, 5.622, 11.75], [2.403, 0.986, 18.859], [1.734, 9.687, 24.548], [1.734, 6.189, 24.552], [7.893, 3.505, 17.502], [3.831, 4.35, 20.392], [1.732, 2.687, 24.548], [6.527, 9.692, 19.187], [10.46, 6.216, 20.88], [3.826, 0.918, 20.392], [3.718, 7.655, 15.626], [2.428, 4.298, 18.924], [5.244, 6.272, 20.889], [5.024, 0.563, 18.717], [4.139, 4.44, 22.539], [4.402, 4.663, 15.417], [9.388, 4.445, 22.538], [2.884, 7.938, 24.124], [5.458, 4.574, 19.017], [0.003, 9.571, 20.888], [9.392, 7.937, 22.539], [1.303, 9.788, 17.04], [2.881, 0.938, 24.121], [6.659, 0.94, 22.735], [1.391, 6.271, 18.952], [0.298, 9.687, 23.019], [5.549, 6.189, 23.023], [3.801, 7.992, 20.451], [9.232, 7.97, 20.424], [9.385, 0.944, 22.536], [1.414, 4.44, 22.734], [9.425, 9.691, 24.487], [9.423, 2.692, 24.488], [10.355, 4.537, 18.868], [9.426, 6.189, 24.494], [5.224, 7.94, 18.939], [7.878, 5.988, 20.233], [1.193, 9.708, 19.114], [9.186, 4.44, 20.509], [6.663, 4.441, 22.733], [0.017, 7.922, 18.895], [5.235, 2.571, 20.562], [5.284, 9.68, 20.88], [4.135, 0.939, 22.538], [6.986, 6.189, 24.552], [4.176, 9.69, 24.496], [2.709, 2.648, 20.758], [6.252, 2.528, 18.627], [8.13, 0.94, 24.12], [2.756, 6.2, 20.506], [4.176, 6.187, 24.492], [8.135, 7.938, 24.123], [1.418, 7.939, 22.732], [2.881, 4.437, 24.122], [6.982, 2.691, 24.55], [6.666, 7.938, 22.734], [5.545, 2.69, 23.022], [6.984, 9.688, 24.549], [8.944, 1.05, 20.37], [10.48, 2.732, 20.861], [5.546, 9.688, 23.023], [7.535, 0.914, 18.78], [7.986, 9.722, 20.628], [0.296, 2.69, 23.019], [7.944, 2.906, 20.223], [8.133, 4.44, 24.122], [1.41, 0.938, 22.732], [1.236, 2.634, 19.183], [0.298, 6.19, 23.023], [5.024, 2.64, 17.033], [8.025, 7.452, 16.834], [4.14, 7.945, 22.541], [4.172, 2.689, 24.491], [2.563, 8.071, 18.773], [0.448, 0.963, 15.665], [6.92, 10.208, 15.13], [10.218, 2.79, 10.613], [6.736, 9.05, 13.573], [6.585, 6.238, 17.279], [9.512, 4.162, 16.987], [5.472, 0.792, 15.167], [8.522, 0.537, 15.253], [10.357, 0.87, 19.028], [3.749, 2.332, 13.515], [9.82, 4.214, 15.075], [0.841, 4.074, 13.92], [6.299, 6.291, 19.169], [9.376, 6.052, 17.063], [3.924, 2.687, 15.444], [0.745, 2.3, 13.643], [1.84, 6.015, 17.031], [2.691, 9.707, 20.663], [2.164, 3.648, 15.377], [2.846, 1.19, 15.885], [3.625, 9.669, 16.762], [1.94, 5.817, 14.051], [7.798, 7.998, 18.828], [3.009, 5.941, 15.548], [0.296, 2.725, 17.225]]}, "structure_after_r2SCAN": {"cell_angstrom": [10.5, 10.5, 30.0], "elements": "O Si O Si O O O Si Si Si Si O O O O O O O Si O O O O O O O O Si Si O O O Si Si Si Si O O O O O Si O Si Si O O Si O O O Si Si Si O O Si O O O O O O O O O O Si Si O O Si O O O O Hf O Hf O Hf O O O O O O O Hf O O O O Hf O Hf Hf Hf Hf Hf O O O O O O O O Hf Hf O O O O O O O O Hf Hf O O Hf O Hf O O Hf O Hf O Hf O O Hf O Hf O Hf Hf O Hf O O O La Nb O O O Nb O O O O O Nb Nb O Nb O O O O O La O O Nb O", "tags": "11100011011101111000110011011101001011001111000111100000000100000100000112211211111112122112122122112222121111211122211212222222211211212212112211111111111111111111111111", "positions_angstrom": [[7.687, 6.274, 12.771], [3.987, 1.316, 12.192], [6.73, 2.586, 10.048], [8.991, 2.382, 6.551], [5.299, 9.043, 7.45], [9.316, 6.219, 5.465], [3.535, 10.243, 12.414], [9.4, 1.574, 11.236], [4.609, 7.704, 8.033], [0.272, 4.269, 10.393], [6.707, 2.551, 11.672], [1.968, 10.056, 10.336], [9.418, 9.768, 7.812], [1.143, 8.921, 12.457], [7.217, 5.545, 10.197], [3.08, 7.722, 11.386], [3.946, 5.426, 9.905], [3.86, 3.095, 8.338], [1.38, 1.75, 6.91], [6.755, 5.609, 5.457], [0.2, 4.752, 11.931], [4.826, 7.808, 9.606], [10.026, 8.776, 5.464], [5.055, 3.831, 6.198], [6.371, 4.034, 12.206], [10.079, 0.297, 11.975], [8.08, 2.36, 7.905], [4.239, 6.811, 10.726], [7.935, 7.758, 13.363], [9.116, 8.416, 12.498], [10.437, 7.407, 7.663], [8.671, 0.807, 10.006], [5.292, 5.45, 6.131], [2.692, 6.386, 6.482], [2.646, 0.85, 9.612], [8.342, 5.941, 9.091], [5.303, 6.402, 11.844], [9.771, 5.328, 9.651], [0.071, 2.704, 6.823], [8.96, 0.892, 5.846], [1.755, 4.174, 9.738], [2.516, 9.223, 11.642], [8.325, 7.79, 14.947], [10.237, 9.195, 11.674], [9.948, 10.167, 6.314], [8.339, 5.241, 7.65], [8.464, 3.611, 5.632], [7.531, 1.516, 9.134], [8.204, 2.156, 12.186], [6.531, 8.942, 16.7], [5.609, 1.427, 12.069], [4.161, 2.634, 6.816], [5.199, 0.071, 7.965], [8.218, 5.172, 6.031], [0.951, 0.298, 6.312], [2.693, 2.35, 6.144], [10.4, 7.28, 6.032], [2.547, 5.174, 7.575], [3.906, 0.121, 8.943], [10.216, 8.704, 10.127], [8.208, 7.57, 8.932], [5.4, 6.366, 7.498], [3.919, 6.022, 5.448], [6.625, 0.3, 8.673], [1.715, 1.569, 8.473], [3.205, 1.796, 10.825], [4.995, 1.237, 6.839], [9.597, 8.398, 8.662], [3.162, 4.442, 8.903], [3.12, 7.67, 7.376], [1.366, 6.71, 5.63], [6.676, 5.55, 11.733], [1.817, 0.686, 18.37], [1.046, 9.374, 24.121], [1.047, 5.876, 24.126], [7.255, 3.148, 17.135], [3.187, 4.085, 19.95], [1.044, 2.373, 24.122], [5.917, 9.37, 18.837], [9.754, 5.956, 20.367], [3.184, 0.618, 19.968], [3.276, 7.68, 15.304], [1.773, 4.014, 18.448], [4.541, 5.956, 20.459], [4.442, 0.298, 18.334], [3.451, 4.126, 22.112], [3.964, 4.675, 15.241], [8.7, 4.132, 22.111], [2.197, 7.624, 23.697], [4.755, 4.269, 18.525], [-0.596, 9.23, 20.436], [8.704, 7.624, 22.112], [0.743, 9.602, 16.549], [2.193, 0.624, 23.694], [5.972, 0.626, 22.308], [0.696, 5.876, 18.511], [-0.389, 9.374, 22.592], [4.862, 5.876, 22.596], [3.11, 7.647, 20.017], [8.594, 7.739, 20.058], [8.697, 0.63, 22.109], [0.726, 4.126, 22.307], [8.737, 9.378, 24.06], [8.735, 2.378, 24.062], [9.73, 4.028, 18.491], [8.739, 5.876, 24.068], [4.501, 7.618, 18.462], [7.112, 5.439, 19.748], [0.57, 9.454, 18.59], [8.512, 4.1, 20.087], [5.976, 4.127, 22.306], [-0.937, 7.762, 18.216], [4.602, 2.289, 20.198], [4.616, 9.35, 20.47], [3.447, 0.625, 22.112], [6.298, 5.875, 24.125], [3.488, 9.377, 24.07], [2.056, 2.35, 20.287], [5.667, 2.219, 18.308], [7.442, 0.626, 23.694], [2.046, 5.834, 20.107], [3.488, 5.873, 24.065], [7.447, 7.625, 23.696], [0.731, 7.625, 22.306], [2.193, 4.123, 23.696], [6.295, 2.378, 24.123], [5.978, 7.624, 22.308], [4.858, 2.377, 22.596], [6.297, 9.374, 24.122], [8.319, 0.763, 19.97], [9.828, 2.389, 20.477], [4.859, 9.374, 22.597], [6.922, 0.595, 18.424], [7.359, 9.466, 20.297], [-0.392, 2.376, 22.593], [7.275, 2.566, 19.86], [7.445, 4.126, 23.695], [0.722, 0.625, 22.305], [0.594, 2.313, 18.765], [-0.39, 5.877, 22.596], [4.438, 2.35, 16.665], [7.965, 7.248, 16.842], [3.453, 7.631, 22.115], [3.485, 2.375, 24.064], [1.677, 7.7, 18.537], [-0.033, 0.663, 15.019], [6.633, 9.809, 14.987], [10.241, 2.72, 10.475], [6.643, 8.745, 13.357], [6.364, 6.008, 16.924], [8.893, 3.741, 16.573], [5.05, 0.144, 14.994], [8.051, 0.454, 14.99], [9.742, 0.596, 18.632], [3.657, 2.357, 13.377], [9.224, 4.01, 14.688], [0.376, 4.117, 13.725], [5.644, 5.971, 18.639], [9.07, 5.623, 16.812], [3.348, 2.768, 15.204], [0.495, 2.398, 13.256], [1.376, 5.964, 16.672], [2.059, 9.444, 20.189], [1.638, 3.724, 15.209], [2.287, 1.163, 15.35], [3.168, 9.793, 16.336], [1.557, 5.801, 13.738], [7.041, 7.611, 18.74], [2.584, 5.982, 15.254], [-0.304, 2.358, 16.727]]}, "run_times": ["melt and quench of 2 cells with the learned potential PET-MAD, 64 runs (170 atoms): 2,543 to 5,488 s each on 4 vCPUs (AMD EPYC, Intel Xeon).", "r²SCAN relaxation, 128 runs (170 atoms): 110 to 845 s each on 16 vCPUs (AMD EPYC, Intel Xeon).", "HSE06 single point, 4 runs (170 atoms): 463 to 545 s each on 16 vCPUs (AMD EPYC)."]}